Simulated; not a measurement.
{"formula": "WMn2Pd9", "space_group": "P4/mmm", "property": "altermagnetism and spin splitting", "method": {"name": "r²SCAN", "program": "dft", "known_error": "Its classing of a given order agreed with a second analysis for all 137 antiferromagnets in our tests, so it is as sure as the calculated order and structure."}, "notes": ["In the calculated order, spins are opposed in all of the Mn–Mn pairs at 3.82 Å and in none at 3.89 Å. The real crystal's pattern can be another.", "The values leave out spin–orbit coupling.", "The remaining notes are on the crystal's structure and ground state.", "r²SCAN can give a metal moments that are too large, or that the real one lacks, and can choose the wrong order."], "values": {"is_altermagnet": false, "largest_spin_moment_within_a_sphere_μB": 4.22}, "structure": {"cell": {"a": 3.892, "c": 11.808}, "sites": [["W", "1a", 0, 0, 0], ["Mn", "2g", 0, 0, 0.3384], ["Pd", "1c", 0.5, 0.5, 0], ["Pd", "2e", 0, 0.5, 0.5], ["Pd", "2h", 0.5, 0.5, 0.3297], ["Pd", "4i", 0, 0.5, 0.1599]], "relaxed_in": "r²SCAN", "starting_structure": "a calculated one from the Alexandria database"}, "ground_state": {"method": "r²SCAN", "program": "dft", "energy_above_hull_meV_per_atom": 15, "magnetic_order": "antiferromagnetic"}, "notes_on_the_results": {"notes": ["It isn't an altermagnet, since a translation takes one spin's atoms to the other's, which makes the two spins' bands the same at every k-point. None of the orders that were searched is one."]}}